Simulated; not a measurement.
{"formula": "Zr4ZnGaN2", "space_group": "P-6m2", "property": "relaxed structure and formation energy", "method": {"name": "r²SCAN", "program": "dft", "known_error": "On compounds other than oxides and halides in our tests, it missed measured formation enthalpies by 0.06 eV per atom and volumes by 1.6% on average. Its competing phases and elements may have used any of our builds. Put on one zero, their energies agreed within 0.13 meV per atom in nine of ten, but about one magnetic run in fifty ended in another state."}, "notes": ["A learned potential took the relaxation's first steps, and DFT finished it. No distortion of lower symmetry was looked for, except any that an order of spins or orbitals brings, so the crystal may be unstable against one.", "The hull is built from a list of measured and predicted phases of these elements, in the same method. Most of those were relaxed by a learned potential and then loosely by DFT, which in a few left the potential's cell as it was.", "In our tests the cohesive energies of 22 transition metals missed by 0.4 eV per atom on average, and a compound carries its elements' errors in proportion.", "The states at the Fermi level are averaged over about 0.1 eV.", "A label such as Zr1 counts that element's sites, in the structure's order.", "Our list of phases has no other structure of this formula, so none was compared."], "values": {"formation_energy_eV_per_atom": -1.171, "energy_above_hull_meV_per_atom": 96, "cohesive_energy_eV_per_atom": 5.75, "band_gap_eV": 0.0, "states_at_fermi_level_per_eV_per_atom": 0.35, "unenhanced_sommerfeld_coefficient_mJ_per_K2_per_mol_of_atoms": 0.81, "density_g_per_cm3": 6.77, "volume_Å3_per_atom": 16.18, "magnetic_order": "none", "dimensions_of_bonding": 3, "is_polar": false, "nearest_neighbours_Å": {"Zr–N": 2.26, "Zr–Ga": 2.92, "Zr–Zn": 2.93}, "neighbours": {"Zr1": "3 N at 2.28 Å, 3 Ga at 2.92 Å and 9 Zr (3 at 3.13 and 6 at 3.28 Å)", "Zr2": "3 N at 2.26 Å, 3 Zn at 2.93 Å and 9 Zr (3 at 3.13 and 6 at 3.28 Å)", "Zn": "6 Zr at 2.93 Å and 6 Zn at 3.28 Å [anticuboctahedron]", "Ga": "6 Zr at 2.92 Å and 6 Ga at 3.28 Å [anticuboctahedron]", "N": "6 Zr (3 at 2.26 and 3 at 2.28 Å) [NZr₆ octahedron]"}, "lowest_mixture_of_other_formulas": [{"formula": "ZrN", "space_group": "P6_3/mmc", "share_of_atoms": 0.333, "formation_energy_eV_per_atom": -1.953, "structure_is_from": "our own calculations"}, {"formula": "Zr3Zn3N", "space_group": "Fd-3m", "share_of_atoms": 0.292, "formation_energy_eV_per_atom": -0.849, "structure_is_from": "the Materials Project"}, {"formula": "Zr3GaN", "space_group": "Cmcm", "share_of_atoms": 0.208, "formation_energy_eV_per_atom": -1.187, "structure_is_by_analogy": true}, {"formula": "ZrGa", "space_group": "I4_1/amd", "share_of_atoms": 0.167, "formation_energy_eV_per_atom": -0.724, "structure_is_from": "the Materials Project"}], "energy_above_that_mixture_meV_per_atom": 96}, "structure": {"cell": {"a": 3.276, "c": 13.931}, "sites": [["Zr", "2g", 0, 0, 0.3399], ["Zr", "2h", "1/3", "2/3", 0.1605], ["Zn", "1a", 0, 0, 0], ["Ga", "1d", "1/3", "2/3", 0.5], ["N", "2i", "2/3", "1/3", 0.249]], "relaxed_in": "r²SCAN", "before_relaxation": {"source": "a calculated one from the Open Quantum Materials Database", "space_group": "P-6m2", "cell": {"a": 3.284, "c": 13.978}, "sites": [["Zr", "2g", 0, 0, 0.3398], ["Zr", "2h", "1/3", "2/3", 0.1603], ["Zn", "1a", 0, 0, 0], ["Ga", "1d", "1/3", "2/3", 0.5], ["N", "2i", "2/3", "1/3", 0.249]]}}, "notes_on_the_results": {"notes": ["Through its 3 N, each Zr shares edges with 3 Zr, and corners with 9 Zr (Zr–N–Zr 92 to 179°). That count leaves out Zn and Ga.", "The formation energy is relative to ω-Zr (lower in r²SCAN than its usual form), hcp Zn, α-Ga and N₂ molecules.", "The ZrN in the mixture lies 16 meV per atom below a measured form, which is in space group Fm-3m (COD 1538058).", "No lower state came from starting with parallel spins."]}, "run_times": {"relaxation_and_ground_state": ["The learned potential PET-MAD, first guess at the structure, which DFT may not use (8 atoms): 16 s on 4 vCPUs (AMD EPYC).", "r²SCAN single point, 5 runs (8 atoms): from 8 s (363 k-points, light settings) to 16 s (900 k-points) on 4 vCPUs (AMD EPYC), summing to 57 s.", "r²SCAN relaxation (8 atoms, 363 k-points, 5 steps): 16 s on 4 vCPUs (AMD EPYC).", "r²SCAN relaxation (8 atoms, 900 k-points, 4 steps): 12 s on 16 vCPUs (AMD EPYC).", "r²SCAN single point with band energies (8 atoms, 432 k-points, bands at 150 k-points): 34 s on 4 vCPUs (AMD EPYC).", "Together these used 11 vCPU-minutes."]}}